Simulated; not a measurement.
{"formula": "Y2MgMnC", "space_group": "P4/mmm", "property": "magnetic ordering temperature, exchange couplings and magnons", "method": {"name": "r²SCAN linear response, with a classical Monte Carlo", "program": "The DFT code and UppASD 6.0.2"}, "notes": ["The spins are turned slightly, with all the electrons free to relax, and the energy is mapped on E = −Σ J e·e over pairs of unit vectors, so a positive J favours parallel spins.", "The model leaves out anisotropy, which can hold a collinear order against a small gain.", "The Curie–Weiss temperature is much rougher than an ordering temperature, and can have the wrong sign where couplings compete.", "A coupling's neighbours are the number of such pairs that an atom of its first site has, on average.", "The remaining notes are on the crystal's structure and ground state.", "r²SCAN can give a metal moments that are too large, or that the real one lacks, and can choose the wrong order."], "caution": "Some of these results are doubtful; see the notes after them.", "values": {"neel_temperature_K": null, "mean_field_temperature_K": null, "curie_weiss_temperature_K": 56, "model_keeps_the_order": false, "magnon_bandwidth_meV": null, "mean_spins_by_hirshfeld_partitioning_μB": {"Mn": 3.37}, "chief_couplings": [{"pair": "Mn–Mn", "distance_Å": 3.97, "neighbours": 2, "spins": "opposed", "J_meV": -65.6}, {"pair": "Mn–Mn", "distance_Å": 5.06, "neighbours": 4, "spins": "opposed", "J_meV": 17.6}, {"pair": "Mn–Mn", "distance_Å": 6.43, "neighbours": 8, "spins": "parallel", "J_meV": 5.0}, {"pair": "Mn–Mn", "distance_Å": 7.16, "neighbours": 4, "spins": "parallel", "J_meV": 13.6}, {"pair": "Mn–Mn", "distance_Å": 7.94, "neighbours": 2, "spins": "parallel", "J_meV": 7.0}, {"pair": "Mn–Mn", "distance_Å": 8.18, "neighbours": 8, "spins": "opposed", "J_meV": 3.3}, {"pair": "Mn–Mn", "distance_Å": 11.31, "neighbours": 8, "spins": "opposed", "J_meV": -5.6}]}, "structure": {"cell": {"a": 5.06, "c": 3.968}, "sites": [["Y", "2e", 0, 0.5, 0.5], ["Mg", "1a", 0, 0, 0], ["Mn", "1c", 0.5, 0.5, 0], ["C", "1d", 0.5, 0.5, 0.5]], "relaxed_in": "r²SCAN", "starting_structure": "a calculated one from the Alexandria database"}, "ground_state": {"method": "r²SCAN", "program": "dft", "energy_above_hull_meV_per_atom": 5, "magnetic_order": "antiferromagnetic"}, "notes_on_the_results": {"notes": ["With all its spins parallel, the crystal lies 181 meV per spin above this order in r²SCAN, which is far more than in the model. So its spins don't follow the model, and none of these values can be relied on.", "In this calculation it is a metal. The spins of Mn are given the atoms' own moments, by Hirshfeld's partitioning, since the DFT code's figure for the moment that turns with each is much smaller, or of the other sign. The magnons depend on that choice, and are rough.", "All of one atom's couplings add up to: Mn +163 meV. In such a sum each counts as positive where it favours this order. The model fades them out between 12 and 24 Å, and each sum is of the faded ones, though the chief couplings are given whole. In the model, parallel spins lie 74 meV per spin above this order, with the structure held.", "Cooled in UppASD, the model ends in a spiral or canted state, 15 meV per spin below this order. That gain is 15.6% of the cooled state's energy. In that state the Mn–Mn pairs at 5.06 Å that are opposed in this order have a mean cosine of +1.00, and the Mn–Mn pairs at 11.31 Å that are opposed in this order have a mean cosine of +1.00.", "In a classical Monte Carlo (UppASD) the cooled state orders at 395 K, against 739 K in mean field. Since that state isn't the collinear order that was calculated, neither of its temperatures is given as a value. Couplings from small turns may not hold so far from the calculated order, so they suggest only that turning some spins would lower it.", "The response is on a k-mesh of 512 points, with a smearing of 0.1 eV.", "A metal's distant couplings converge slowly. In our test on 142 metals of up to 16 atoms, by the force theorem, a k-mesh 1.5 times as fine, with the couplings faded out by 36 Å, changed the mean-field temperature by a median 1%. It changed those stiffnesses and magnon speeds that we would give as values by a median 3%, and one in ten by over 14%, and it reversed the order's stability against small turns in 9 of the metals."]}, "run_times": {"this_property": ["r²SCAN single point (10 atoms, 72 k-points, spin-polarised, light settings): 8 s on 4 vCPUs (AMD EPYC).", "r²SCAN single point with exchange couplings (10 atoms, 8×8×8 k-mesh, spin-polarised): 12 min on 8 vCPUs (Intel Xeon).", "UppASD, classical Heisenberg Monte Carlo temperature scan with the model's ground state (2 spins and 560 couplings per cell, supercells of some thousands of spins): 7.7 min on 2 vCPUs (AMD EPYC).", "Together these used 1.9 vCPU-hours."]}}